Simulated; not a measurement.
{"formula": "Pd5SnSi", "space_group": "P4/mmm", "property": "electron–phonon coupling and superconductivity", "method": {"name": "Harmonic phonons and their coupling to the electrons by linear response in PBEsol, with spin–orbit coupling, and then the isotropic Eliashberg equations, with an assumed μ* of 0.13, the conventional value (arXiv:cond-mat/9604124), which we take at the phonons' root mean square energy", "program": "dft", "known_error": "In our tests on 11 heavy superconductors it gave 0.4 to 3.4 times the measured transition temperatures, and typically 0.8 times."}, "notes": ["The mesh of phonons stands for a supercell 12 Å wide. The electrons' smearing of 0.4 eV, with which the phonons were calculated, can hide a weak charge-density wave. For the sums over the Fermi surface, the phonons and their coupling were interpolated onto a much denser mesh.", "A transition temperature of zero means that none was found down to 0.1 K.", "It's in PBEsol since we don't run r²SCAN's linear response with spin–orbit coupling."], "caution": "Some of these results are doubtful; see the notes after them.", "structure": {"cell": {"a": 3.972, "c": 6.944}, "sites": [["Pd", "1a", 0, 0, 0], ["Pd", "4i", 0, 0.5, 0.2957], ["Sn", "1c", 0.5, 0.5, 0], ["Si", "1b", 0, 0, 0.5]], "relaxed_in": "r²SCAN", "starting_structure": "a calculated one from the Materials Project"}, "values": {"electron_phonon_coupling_lambda": 0.12, "lambda_by_the_element_that_moves": {"Pd": 0.09, "Sn": 0.02, "Si": 0.01}, "three_lowest_branches_share_of_lambda_percent": 35, "most_strongly_coupled_share_of_the_zone_that_gives_half_of_lambda_percent": 34, "superconducting_temperature_K": 0.0, "superconducting_temperature_at_other_mu_star_K": {"0.10": 0, "0.16": 0}, "superconducting_temperature_anisotropic_K": 0.0, "sommerfeld_coefficient_with_phonon_enhancement_mJ_per_K2_per_mol_of_formula_units": 2.6, "states_of_both_spins_at_fermi_level_per_eV_per_atom": 0.14, "plasma_energy_eV": 3.3, "root_mean_square_fermi_speed_1e6_m_per_s": 0.67, "coupling_weighted_logarithmic_mean_phonon_energy_meV": 13, "coupling_weighted_root_mean_square_phonon_energy_meV": 18, "lambda_times_mean_square_phonon_energy_meV2": 37, "phonon_energy_below_which_half_of_lambda_lies_meV": 13, "highest_phonon_energy_meV": 46}, "ground_state": {"method": "r²SCAN", "program": "dft", "energy_above_hull_meV_per_atom": 0, "magnetic_order": "none"}, "notes_on_the_results": {"notes": ["The values aren't for the structure given, but for the one to which it relaxes again in PBEsol without spin–orbit coupling, where its volume is 1.8% smaller.", "The density of states is averaged over much less than 0.1 eV, and a mean over that range differs from it.", "With an eighth of the points on the mesh for the Fermi surface, λ comes out within 1%. The full mesh's density of states is within 3% of the converged one. The phonons' own mesh wasn't refined. At q = (0.5, 0, 0), q = (0.5, 0, 0.5), q = (0.5, 0.5, 0) and q = (0.5, 0.5, 0.5) in the reciprocal axes of the cell that is given, where a distortion would double the primitive cell, the phonons are merely interpolated, so an instability there could be missed."]}, "run_times": {"this_property": ["PBEsol single point, 2 runs (7 atoms): 6 s (96 k-points) and 10 s (810 k-points) on 4 vCPUs (AMD EPYC).", "PBEsol relaxation (7 atoms, 384 k-points, 5 steps): 13 s on 4 vCPUs (AMD EPYC).", "PBEsol+SOC DFPT electron–phonon coupling with its ground state, Boltzmann resistivity and Eliashberg equations (7 atoms, 486 k-points, 18-point q-mesh, 9,216-point fine k- and q-mesh): 16 min on 60 vCPUs (Intel Xeon).", "Together these used 16 vCPU-hours."]}}